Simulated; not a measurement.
{"formula": "Zn3GaRhO6", "space_group": "R3m", "property": "band gap", "method": {"name": "HSE06, without phonons or spin–orbit coupling, but for the values that name the coupling", "program": "dft"}, "notes": ["Coordinates of k are in the reciprocal axes of the conventional cell."], "structure": {"cell": {"a": 3.224, "c": 41.029}, "sites": [["Zn", "3a", 0, 0, 0], ["Zn", "3a", 0, 0, 0.1286], ["Zn", "3a", 0, 0, 0.5258], ["Ga", "3a", 0, 0, 0.3976], ["Rh", "3a", 0, 0, 0.2629], ["O", "3a", 0, 0, 0.0644], ["O", "3a", 0, 0, 0.1766], ["O", "3a", 0, 0, 0.3493], ["O", "3a", 0, 0, 0.4461], ["O", "3a", 0, 0, 0.5735], ["O", "3a", 0, 0, 0.9524]], "relaxed_in": "r²SCAN", "starting_structure": "a calculated one, made by putting other elements into a structure from the Materials Project or the Crystallography Open Database and relaxing it with the learned potential PET-OMat"}, "values": {"band_gap_eV": 2.31, "gap_type": "indirect, but nearly direct", "valence_top_at": "zone-boundary point k = (0, 0, 1.5)", "conduction_bottom_at": "Γ", "least_direct_gap_eV": 2.33, "least_direct_gap_at": "Γ", "band_gap_with_spin_orbit_eV": 2.31}, "ground_state": {"method": "r²SCAN", "program": "dft", "energy_above_hull_meV_per_atom": 32, "band_gap_eV": 0.85, "magnetic_order": "none"}, "notes_on_the_results": {"notes": ["At their nearest, the two edges' k-points lie 0.23 Å⁻¹ apart.", "Spin–orbit coupling doesn't change the gap in r²SCAN on this structure, and so is taken not to change HSE06's."], "on_the_method": {"known_error": "In our tests on 13 compounds of Ru, Rh or Os without moments, to which it gave under 2.3 eV, HSE06's gap was always wider than the measured one, by 0.35 eV on average."}}, "run_times": {"this_property": ["HSE06 single point with band energies (11 atoms, 169 k-points, bands at 2 k-points): 35 s on 16 vCPUs (AMD EPYC).", "r²SCAN+SOC single point with band energies (11 atoms, 169 k-points, with a search for the band edges over many further k-points): 25 s on 16 vCPUs (AMD EPYC).", "Together these used 16 vCPU-minutes.", "Of these, the runs added for a study of the band edges with spin–orbit coupling (methods run: r²SCAN+SOC) used 6.7 vCPU-minutes.", "A calculation may also rest on runs that weren't added for it."]}}